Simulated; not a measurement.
{"formula": "NbSbO4", "space_group": "Pna2_1", "property": "point defect", "of": {"defect": "O vacancy", "site": ["O", "4a", 0.0768, 0.7025, 0.4361]}, "method": {"name": "HSE06 supercell at one k-point, with the atoms held where r²SCAN left them after a search in PBEsol, and corrected for its size", "program": "VASP 6.6.1, with our DFT code for the band gap and the permittivities, and pydefect 0.10.1 for the correction", "known_error": "Seven anion vacancies' levels were 0.5 eV from measured ones on average."}, "notes": ["The remaining notes are on the crystal's structure and ground state.", "The gap in r²SCAN is typically 20 to 30% too narrow, by our tests."], "caution": "Some of these results are doubtful; see the notes after them.", "structure": {"cell": {"a": 5.567, "b": 4.93, "c": 11.915}, "sites": [["Nb", "4a", 0.1066, 0.014, 0], ["Sb", "4a", 0.0405, 0.4521, 0.253], ["O", "4a", 0.0768, 0.7025, 0.4361], ["O", "4a", 0.138, 0.2188, 0.5373], ["O", "4a", 0.1474, 0.8343, 0.8359], ["O", "4a", 0.1729, 0.1667, 0.1462]], "relaxed_in": "r²SCAN", "starting_structure": "a measured one from the Crystallography Open Database"}, "values": {"host_band_gap_eV": 3.73, "stable_charges": [2, 1, 0], "further_charges_may_be_stable": true, "transition_levels": [{"charges": "+2/+1", "above_valence_band_eV": 3.0, "below_conduction_band_eV": 0.73}, {"charges": "+1/0", "above_valence_band_eV": 3.0, "below_conduction_band_eV": 0.72}]}, "ground_state": {"method": "r²SCAN", "program": "our DFT code", "energy_above_hull_meV_per_atom": 0, "magnetic_order": "none"}, "notes_on_the_results": {"notes": ["Charges from +2 to −2 were calculated, in a supercell of 96 atoms whose images lie 11.1 Å apart. There, at one mean-value k-point, away from Γ, VASP relaxed twelve defect structures with PBEsol, and then, with r²SCAN, the best at each charge that the defect held. A relaxation stops, often at its first step in the second functional, once it is predicted to gain under 4 meV more in the first or 8 meV in the second, and that gain is counted. One that runs out of steps may have up to 50 meV left. The size correction (after Kumagai and Oba) uses a static permittivity of 28 to 127 by axis. Of three sites it is on the one that is lowest at a charge of +2, by 0.28 and 0.53 eV in PBEsol. Its other charges were started only there, and on another site its levels may differ. Of the four sites that O has, only three were calculated.", "VASP then ran HSE06 on four of the defect's structures and on the perfect cell, with the atoms held. Those are the states that were stable in r²SCAN or might become so, and the hybrid hasn't tested any other charge. The valence-band top is the perfect cell's highest level, moved by r²SCAN's step from its k-point to the true top, and the gap of 3.7 eV is HSE06's by our DFT code. These values leave out spin–orbit coupling, which narrows the ground state's gap by 0.02 eV.", "As the Fermi level rises through the gap, the defect's charge goes from +2 to +1, then 0. (+2/+1) lies 3.00 eV above the valence-band top and 0.73 eV below the conduction-band bottom. (+1/0) lies 3.00 eV above the valence-band top and 0.72 eV below the conduction-band bottom. No negative state was found to be stable in the gap.", "Counting from the valence-band top, the study from r²SCAN's energies, in the same gap, has (+2/0) at 2.95 eV.", "At a charge of +2, its 2 nearest Nb (at first 1.89 to 2.13 Å away) move by 0.2 to 0.5 Å outwards. At a charge of +1, with one unpaired electron and 48% of the atoms' spin on two Nb, its 2 nearest Nb (at first 1.89 to 2.13 Å away) move by 0.1 to 0.5 Å outwards. At a charge of 0, its 2 nearest Nb (at first 1.89 to 2.13 Å away) move by up to 0.3 Å outwards.", "At a charge of −1, r²SCAN's own state would be stable. It is left out, since this method can't put a further electron's energy on the same footing as the trapped first one's, so the defect may well turn negative.", "The charge +1 is stable by only 0.01 eV, which is within this method's error, so it may not be stable at all. In such a compound of Nb, HSE06's gap may be too wide as well as too narrow, and the levels' depths err with it."]}, "run_times": {"this_property": ["Our DFT code, r²SCAN single point (24 atoms, 24 k-points): 15 s on 4 vCPUs (AMD EPYC).", "Our DFT code, HSE06 single point (24 atoms, 24 k-points): 84 s on 16 vCPUs (AMD EPYC).", "Our DFT code, HSE06 single point with band energies (24 atoms, 24 k-points, bands at 1 k-point): 95 s on 16 vCPUs (AMD EPYC).", "Our DFT code, r²SCAN single point with band energies (24 atoms, 64 k-points, bands at 4 k-points): 27 s on 4 vCPUs (AMD EPYC).", "Our DFT code, r²SCAN DFPT Γ-point phonons, permittivity and Born charges with their ground state (24 atoms, 24 k-points, further k-points of its own for the field's response): 3.2 min on 16 vCPUs (Intel Xeon).", "Our DFT code, r²SCAN DFPT Γ-point phonons with their ground state (24 atoms, 120 k-points): 7.3 min on 16 vCPUs (Intel Xeon).", "pydefect, finite-size charge corrections, 21 runs: 2 to 14 s each on 4 vCPUs, summing to 86 s.", "Its runs, timed or not, include those on the perfect crystal, and the semilocal search for the defect's structures."]}}